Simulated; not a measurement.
{"formula": "Fe4NiRh3", "space_group": "I4/mmm", "property": "magnetocrystalline anisotropy and orbital moments", "method": {"name": "r²SCAN with spin–orbit coupling, in the projected form, by second variation, summed by tetrahedra, without the spins' canting", "program": "dft", "known_error": "On 20 ferromagnetic metals in our tests, given their measured structures and orders, it had the measured easy direction for 16 and the anisotropy constant within a factor of two for 10, but another order can reverse its sign. r²SCAN has no unique form for spins that can tilt. On 60 random magnets with small cells, in the DFT code but with smearing, older PAW data and coarser k-meshes, the spin–orbit part in its multicollinear form, which we trust less, differed from the projected form's by a median of 21%, and had the other sign for 6."}, "notes": ["The anisotropy field is 2K/M, the magnetic hardness is √(K/μ₀M²), and the bound on the energy product is for a coercivity as large as that field.", "The anisotropy is for 0 K, and includes the dipolar energy. We haven't tested the orbital moments against measurements.", "An element's sites are numbered as they come in the structure.", "The remaining notes are on the crystal's structure and ground state.", "r²SCAN puts the magnetic metals Cr, Fe and Co too low in energy beside many of their compounds, so one that has been made can seem unstable, most of all where that element is among its competing phases.", "r²SCAN can give a metal moments that are too large, or that the real one lacks, and can choose the wrong order."], "caution": "The crystal's structure or ground state is in some doubt; see the notes after the results.", "structure": {"cell": {"a": 4.049, "c": 12.684}, "sites": [["Fe", "8g", 0, 0.5, 0.1234], ["Ni", "2a", 0, 0, 0], ["Rh", "2b", 0, 0, 0.5], ["Rh", "4e", 0, 0, 0.2508]], "relaxed_in": "r²SCAN", "starting_structure": "a calculated one from the Alexandria database"}, "values": {"anisotropy_constant_MJ_per_m3": 0.33, "anisotropy_energy_meV_per_magnetic_atom": 0.043, "easy_axis": "c", "direction_is_clear_of_the_k_point_error": true, "anisotropy_field_T": 0.45, "magnetic_hardness_parameter": 0.34, "bound_on_the_energy_product_kJ_per_m3": 507, "spin_magnetisation_T": 1.87, "orbital_moments_μB": {"spins along c": {"Fe": 0.062, "Ni": 0.065, "Rh1": 0.059, "Rh2": 0.063}, "spins along a": {"Fe": 0.064, "Ni": 0.05, "Rh1": 0.059, "Rh2": 0.063}}}, "ground_state": {"method": "r²SCAN", "program": "dft", "energy_above_hull_meV_per_atom": 63, "magnetic_order": "ferromagnetic"}, "notes_on_the_results": {"notes": ["Spin–orbit coupling is added to the collinear state by second variation. In r²SCAN the spin moments within atomic spheres are Fe 3.34, Ni 0.91, Rh1 1.00, Rh2 0.99 μB. The magnetic atoms are taken to be those of Fe and Ni.", "The easy axis is c. Spins at right angles to it, along a, cost 0.043 meV per magnetic atom more, so K = 0.332 MJ/m³, to within about 0.051 from the k-points and how they are summed.", "In meV per magnetic atom, the energy along a less that along c is made of +0.050 from spin–orbit coupling in second variation with smearing, +0.001 from removing the smearing and −0.008 from the dipolar fields between the atoms (without a sample's shape). Half the change in each element's spin–orbit energy is Fe −0.082, Ni −0.006, Rh +0.135. That splits what two elements cause together equally between them, and would add up to the first part if second order were exact.", "Orbital moments are means over a site's atoms, projected on orthogonalised (Löwdin) atomic orbitals, in second variation, and positive where parallel to the atom's spin.", "The dipolar part is summed over the spin density of the run without spin–orbit coupling. It leaves out each atom's field on itself, taking an atom to be all the points that lie nearest to it.", "In its projected form, r²SCAN sees the spin density only along the direction that is being tested, so a tilt of the spins away from that direction has no exchange field. Symmetry lets the spins cant when they lie along some of these directions. The projected form leaves out the energy of that canting, which can exceed the whole anisotropy, and reverse its sign.", "The finest k-mesh has 3,888 points. The directions' energies are summed on it by tetrahedra, which have no smearing but converge more slowly with the k-mesh. The density, the spin and orbital moments and the elements' shares have a Gaussian smearing of 0.1 eV. The PAW data and the cutoff, of 561 eV, are the defaults of the DFT code.", "The remaining notes are on the crystal's structure and ground state.", "The crystal's relaxation moved far from the starting structure.", "The ground state leaves out spin–orbit coupling, which is strong on Rh, and can change or remove the moments, and with them the order and any gap."]}, "run_times": {"this_property": ["r²SCAN single point (8 atoms, 486 k-points, spin-polarised): 21 s on 4 vCPUs (Intel Xeon).", "NumPy and SciPy, dipolar sum over the spin density: 4 s on 4 vCPUs (Intel Xeon).", "r²SCAN single point with force-theorem magnetic anisotropy, continued from the converged state (8 atoms, 486 k-points, 3,888-point k-mesh for the non-self-consistent bands, spin-polarised): 3.6 min on 4 vCPUs (Intel Xeon).", "Together these used 16 vCPU-minutes."]}}